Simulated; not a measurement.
{"formula": "Hf3Rh2Sn3", "space_group": "P-62m", "property": "relaxed structure and formation energy", "method": {"name": "r²SCAN", "program": "dft", "known_error": "On alloys and other crystals with few anions or none in our tests, it missed measured formation enthalpies by 0.05 eV per atom and volumes by 1.5% on average. Its competing phases and elements may have used any of our builds. Put on one zero, their energies agreed within 0.13 meV per atom in nine of ten, but about one magnetic run in fifty ended in another state."}, "notes": ["A learned potential took the relaxation's first steps, and DFT finished it. No distortion of lower symmetry was looked for, except any that an order of spins or orbitals brings, so the crystal may be unstable against one.", "The values with spin–orbit coupling rest on a further run, with no atom moved. All the others leave it out.", "The hull is built from a list of measured and predicted phases of these elements, in the same method. Most of those were relaxed by a learned potential and then loosely by DFT, which in a few left the potential's cell as it was.", "In our tests the cohesive energies of 22 transition metals missed by 0.4 eV per atom on average, and a compound carries its elements' errors in proportion.", "The states at the Fermi level are averaged over about 0.1 eV.", "The formation energy is relative to hcp Hf, fcc Rh and grey Sn.", "Our list of phases has no other structure of this formula, so none was compared.", "r²SCAN puts grey tin, the reference for Sn, about 0.1 eV per atom too far below white tin, the metal (against the real difference in Mehl et al., arXiv:2010.07168). So a metal's formation energy can be about 0.1 eV too high for each Sn atom, as our fit to measured intermetallics also finds, with a wide scatter. That changes its energy above the hull only where elemental Sn is a competing phase."], "structure": {"cell": {"a": 7.462, "c": 3.277}, "sites": [["Hf", "3f", 0.3957, 0, 0], ["Rh", "2d", "1/3", "2/3", 0.5], ["Sn", "3g", 0.7475, 0, 0.5]], "relaxed_in": "r²SCAN", "before_relaxation": {"source": "a calculated one from the Alexandria database", "space_group": "P-62m", "cell": {"a": 7.495, "c": 3.299}, "sites": [["Hf", "3f", 0.3973, 0, 0], ["Rh", "2d", "1/3", "2/3", 0.5], ["Sn", "3g", 0.7494, 0, 0.5]]}}, "values": {"formation_energy_eV_per_atom": -0.615, "energy_above_hull_meV_per_atom": 63, "cohesive_energy_eV_per_atom": 5.58, "band_gap_eV": 0.0, "states_at_fermi_level_per_eV_per_atom": 0.47, "unenhanced_sommerfeld_coefficient_mJ_per_K2_per_mol_of_atoms": 1.11, "density_g_per_cm3": 11.53, "volume_Å3_per_atom": 19.75, "magnetic_order": "none", "formation_energy_with_spin_orbit_eV_per_atom": -0.615, "band_gap_with_spin_orbit_eV": 0.0, "states_at_fermi_level_with_spin_orbit_per_eV_per_atom": 0.47, "dimensions_of_bonding": 3, "is_polar": false, "nearest_neighbours_Å": {"Hf–Rh": 2.82, "Rh–Sn": 2.84}, "neighbours": {"Hf": "4 Rh at 2.82 Å, 6 Sn (4 at 3.06 and 2 at 3.09 Å) and 2 Hf at 3.28 Å", "Rh": "6 Hf at 2.82 Å, 3 Sn at 2.84 Å and 2 Rh at 3.28 Å", "Sn": "2 Rh at 2.84 Å, 6 Hf (4 at 3.06 and 2 at 3.09 Å) and 4 Sn (2 at 3.26 and 2 at 3.28 Å)"}, "lowest_mixture_of_other_formulas": [{"formula": "HfRhSn", "space_group": "P-62c", "share_of_atoms": 0.75, "formation_energy_eV_per_atom": -0.773, "structure_is_from": "the Materials Project"}, {"formula": "Hf5Sn4", "space_group": "P6_3/mcm", "share_of_atoms": 0.188, "formation_energy_eV_per_atom": -0.436, "structure_is_from": "the Materials Project"}, {"formula": "HfSn2", "space_group": "P6_222", "share_of_atoms": 0.062, "formation_energy_eV_per_atom": -0.264, "structure_is_from": "the Materials Project"}], "energy_above_that_mixture_meV_per_atom": 63}, "notes_on_the_results": {"notes": ["No lower state came from starting with parallel or opposed spins."]}, "run_times": {"relaxation_and_ground_state": ["The learned potential PET-MAD, first guess at the structure, which DFT may not use (8 atoms): 9 s on 4 vCPUs (AMD EPYC).", "r²SCAN single point, 11 runs: from 10 s (8 atoms, 396 k-points, light settings) to 55 s (16 atoms, 150 k-points, spin-polarised, light settings) on 4 vCPUs (AMD EPYC), summing to 5.2 min.", "r²SCAN single point (16 atoms, 198 k-points, spin-polarised, light settings): 31 s on 16 vCPUs (AMD EPYC).", "r²SCAN relaxation (8 atoms, 300 k-points, 6 steps): 29 s on 4 vCPUs (AMD EPYC).", "r²SCAN single point with band energies (8 atoms, 324 k-points, bands at 144 k-points): 48 s on 4 vCPUs (AMD EPYC).", "r²SCAN single point with density of states (8 atoms, 144 k-points, 1,152-point k-mesh for the density of states): 28 s on 4 vCPUs (AMD EPYC).", "r²SCAN+SOC single point with density of states (8 atoms, 144 k-points, 1,152-point k-mesh for the density of states): 32 s on 16 vCPUs (AMD EPYC).", "Together these used 45 vCPU-minutes."]}}